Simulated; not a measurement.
{"formula": "GeRuS", "space_group": "Pmn2_1", "property": "lattice thermal conductivity", "of": {"temperature_K": 300}, "method": {"name": "the phonons' Boltzmann equation with three-phonon, four-phonon and isotope scattering, and wave-like tunnelling between branches, on forces from r²SCAN", "program": "The DFT code, phono3py 4.13 and FourPhonon 1.3, with our own scripts for the force constants", "known_error": "In our test of r²SCAN near 300 K on 44 crystals that are bonded in three dimensions, it lay typically 13% above single crystals' measured values and 50% above polycrystals', and one in ten was off by a factor of 2."}, "notes": ["The conductivity is a mean over directions, for the perfect lattice as it is at 0 K, whether or not that survives to this temperature.", "The force constants were fitted to the forces in 78 randomly displaced supercells, with Born charges found by perturbation theory with r²SCAN.", "The strongest bonds set the cubic forces' share, which says little of a loosely held atom.", "The carriers' medians are weighted by the heat that each mode carries, and that of the free path needn't be the product of the other two. These medians follow whichever modes still carry the heat, so more scattering can raise them.", "Branches are counted from the lowest at each wavevector.", "The phonons' mesh has 405 wavevectors, and a listed mode's share of the heat is that of all its equivalent wavevectors together. The modes nearest Γ also stand for the longer waves that the mesh misses, so their shares, and those of the lowest frequencies, depend on the mesh.", "Tunnelling between branches is in the conductivity, and is left out of the shares of the heat and of the medians.", "The grains' walls are taken to scatter every phonon. The values by axis within one grain include tunnelling.", "The crystal is taken as perfectly ordered, and any mixing of its elements on one kind of site, as in a solid solution, would usually lower the conductivity, and greatly if their masses differ widely.", "An element's sites are numbered in the order in which the structure lists them.", "Wavevectors q are in the reciprocal axes of the conventional cell."], "structure": {"cell": {"a": 8.892, "b": 6.09, "c": 5.286}, "sites": [["Ge", "2a", 0, 0.1053, 0], ["Ge", "4b", 0.1599, 0.6051, 0.1683], ["Ru", "2a", 0, 0.7513, 0.811], ["Ru", "4b", 0.1678, 0.2412, 0.3454], ["S", "2a", 0, 0.3654, 0.657], ["S", "4b", 0.1737, 0.869, 0.5116]], "relaxed_in": "r²SCAN", "starting_structure": "a calculated one from the Alexandria database"}, "values": {"conductivity_W_per_m_K": 16, "conductivity_by_axis_W_per_m_K": {"a": 13, "b": 16, "c": 18}, "isotopically_pure_conductivity_W_per_m_K": 17, "conductivity_in_100_nm_grains_W_per_m_K": 7.8, "conductivity_by_axis_within_one_100_nm_grain_W_per_m_K": {"a": 6.4, "b": 8.0, "c": 8.9}, "frequency_below_which_heat_is_carried_in_100_nm_grains_cm-1": {"50%": 92, "90%": 143}, "percent_of_heat_by_the_lowest_three_branches_in_100_nm_grains": 66, "lattice_thermal_diffusivity_mm2_per_s": 6.9, "isochoric_heat_capacity_MJ_per_m3_K": 2.3, "heat_carriers": {"median_free_path_nm": 94, "median_speed_km_per_s": 3.4, "median_lifetime_ps": 25, "percent_of_heat_capacity_that_carries_half_the_heat": 1.0}, "frequency_below_which_heat_is_carried_cm-1": {"50%": 75, "90%": 122}, "percent_of_heat_by_frequency_cm-1": {"0 to 20": 2, "20 to 40": 13, "40 to 60": 21, "60 to 80": 18, "80 to 100": 20, "100 to 120": 15, "120 to 140": 5, "140 to 160": 1, "over 160": 4}, "percent_of_heat_by_branch": {"1": 31, "2": 23, "3": 24, "4": 6, "5": 5, "6": 2, "7 to 54": 8}, "modes_that_carry_the_most_heat": [{"branch": 3, "at": "q = (0, 0, 1/9)", "equivalent_wavevectors": 2, "frequency_cm-1": 44, "speed_km_per_s": 6.2, "lifetime_ps": 81, "percent_of_heat": 2.6}, {"branch": 3, "at": "q = (1/5, 1/9, 1/9)", "equivalent_wavevectors": 8, "frequency_cm-1": 75, "speed_km_per_s": 6.0, "lifetime_ps": 29, "percent_of_heat": 2.6}, {"branch": 3, "at": "q = (1/5, 1/9, 0)", "equivalent_wavevectors": 4, "frequency_cm-1": 55, "speed_km_per_s": 5.6, "lifetime_ps": 54, "percent_of_heat": 2.4}, {"branch": 1, "at": "q = (1/5, 1/9, 1/9)", "equivalent_wavevectors": 8, "frequency_cm-1": 41, "speed_km_per_s": 3.3, "lifetime_ps": 72, "percent_of_heat": 2.0}, {"branch": 1, "at": "q = (0, 1/9, 0)", "equivalent_wavevectors": 2, "frequency_cm-1": 19, "speed_km_per_s": 3.2, "lifetime_ps": 290, "percent_of_heat": 2.0}, {"branch": 1, "at": "q = (1/5, 0, 0)", "equivalent_wavevectors": 2, "frequency_cm-1": 24, "speed_km_per_s": 3.2, "lifetime_ps": 210, "percent_of_heat": 1.9}, {"branch": 3, "at": "q = (0, 1/9, 1/9)", "equivalent_wavevectors": 4, "frequency_cm-1": 62, "speed_km_per_s": 6.3, "lifetime_ps": 33, "percent_of_heat": 1.8}, {"branch": 2, "at": "q = (0, 1/9, 1/9)", "equivalent_wavevectors": 4, "frequency_cm-1": 36, "speed_km_per_s": 3.8, "lifetime_ps": 87, "percent_of_heat": 1.7}], "heat_capacity_weighted_anharmonic_linewidth_percent_of_frequency": 0.48, "cubic_forces_at_classical_thermal_displacements_percent_of_harmonic": 13, "four_phonon_percent_of_heat_carrying_phonons_scattering": 2, "tunnelling_percent_of_conductivity": 1}, "ground_state": {"method": "r²SCAN", "program": "dft", "energy_above_hull_meV_per_atom": 0, "magnetic_order": "none"}, "notes_on_the_results": {"notes": ["The conductivity would be 2% higher without four-phonon scattering, and unchanged in the relaxation-time approximation.", "Our own correction for the longest sound waves, which phono3py's mesh samples poorly, gives 13% of the conductivity.", "By the fitted force constants, the lowest optical mode at Γ is 102 cm⁻¹, moving the atoms mostly along b, with 50% of its kinetic energy on Ge (50% on Ge2), 35% on Ru (35% on Ru2) and 14% on S (14% on S2); and the lowest mode of the waves that double the cell, at q = (1/2, 0, 0), is 58 cm⁻¹, moving the atoms mostly along b, with 45% of its kinetic energy on Ru (30% on Ru2 and 15% on Ru1), 40% on Ge (27% on Ge2 and 13% on Ge1) and 15% on S (10% on S2). A mode can be low because its atoms are heavy, so these shares needn't show which atom is held most loosely.", "A separate calculation of its harmonic spectrum, by frozen waves, found no imaginary mode at its own wavevectors.", "The remaining notes are on the crystal's structure and ground state.", "At its size, the gap in r²SCAN is typically 20 to 40% too narrow, by our tests, and can be under half the real one."]}, "run_times": {"this_property": ["Drawing of randomly displaced supercells: 2 s on 4 vCPUs (AMD EPYC).", "r²SCAN single point, 82 runs: from 7 s (54 atoms, 2×2×2 k-mesh) to 1.9 min (90 atoms, 12 k-points) on 16 vCPUs, summing to 41 min.", "r²SCAN DFPT permittivity and Born charges with their ground state (18 atoms, 90 k-points, further k-points of its own for the field's response): 73 s on 16 vCPUs (Intel Xeon).", "phono3py and FourPhonon, phonon Boltzmann transport with three-phonon scattering and randomly sampled four-phonon processes, after a fit of force constants to given forces (18 atoms, 405 three-phonon q-points): 4.0 min on 16 vCPUs (AMD EPYC).", "Together these used 12 vCPU-hours."]}}